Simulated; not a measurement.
{"material": "amorphous SiO₂/largely crystalline HfO₂ with an oxide layer of 50% Sn and 50% W, at 10.9×10¹⁴ cations/cm²", "family": "thinner and thicker dipole layers between amorphous silica and largely crystalline hafnia", "design": {"dopant": "W", "codopant": "Sn", "share": 50, "cations": 12}, "added_cations_1e14_per_cm2": {"Sn": 5.44, "W": 5.44}, "method": "Learned potentials made this structure. NEP89 quenched the two films, and PET-MAD relaxed them, and then, with every mass set to 25 u, melted the middle of the stack at 5000 K, held it at 3200 K for 4.5 ps, cooled it to 1400 K in 9 ps and then to 100 K, and relaxed it. r²SCAN at 500 eV (PAW, Γ point, dipole correction) then relaxed it for up to 12 steps, towards 0.12 eV/Å. Atoms tagged 0 stayed where the potentials put them, and those tagged 2 moved as one body. The undoped stacks' and crystalline oxides' values were calculated beforehand in the DFT code, with the same PAW files. A threshold shift is the vacuum step of a blank, which is the same stack with a layer of HfO₂, less this stack's. The blank's layer has as many cations as this one. What HSE06 adds to the blank is taken from a blank with eight. No cell was tested for whether bonds still join the silica to the hafnia.", "check_against_measurements": "At this dose the method failed its check. With La, Al and Y, mean shifts from the blank were 0.37 V off, where predicting no shift gives 0.29, though the three came out in the measured order. From the stack with no layer, which wasn't the check's zero, they were 0.20 V off. The measured values were interpolated or scaled from other doses, and the other elements and quantities are unchecked at this one. No measured shift was compared for Sn. No measured shift was compared for W.", "limits": "There is no silicon channel, gate metal or fixed charge, and the layer was put at the interface by hand. The potentials have no explicit long-range electrostatics. PET-MAD's energies favour large dipoles more than r²SCAN's do, so it probably exaggerates differences between layers. The slab's free faces can set its gap. The melt's height is fixed by an assumed volume for each oxide, which the added thickness mostly repeats.", "note": "This is one small glass. Its step scatters from glass to glass by 0.6 to 1.2 V, depending on the layer, so only the mean of many is a prediction. A state's shares are as the DFT code divides it among the atoms, and another division would give other shares.", "zero_of_the_shifts": "The blank only adds HfO₂ to HfO₂, which should shift nothing, yet its vacuum step lies 0.41 ± 0.05 V from that of the stack with no layer, for an unknown cause. So the zero of these shifts is unsure by about that much, and those from the blank were mostly more negative than the measured ones.", "threshold_shift_of_all_cells_V": {"mean": -0.424, "standard_error": 0.084, "cells": 115, "mean_from_the_stack_with_no_layer": -0.031}, "r2SCAN": {"vacuum_step_hafnia_less_silica_eV": -2.185, "slab_gap_eV": 2.797, "highest_filled_state_shares": {"O": 0.95, "Si": 0.0, "Hf": 0.05, "W": 0.0, "Sn": 0.0}, "lowest_empty_state_shares": {"O": 0.4, "Si": 0.0, "Hf": 0.06, "W": 0.5, "Sn": 0.05}, "threshold_shift_V": 0.193, "largest_force_left_eV_per_angstrom": 0.097, "dopants": {"Sn": {"effective_coordination_number": 4.99, "oxygen_bond_angstrom": 2.036, "share_of_its_oxygens_on_Si": 0.27, "share_of_its_oxygens_on_Hf": 0.54}, "W": {"effective_coordination_number": 4.36, "oxygen_bond_angstrom": 1.834, "share_of_its_oxygens_on_Si": 0.04, "share_of_its_oxygens_on_Hf": 0.59}}, "Si_O_Si_bridges": 44, "oxygens_on_one_Si": 8, "O_O_bonds": 0}, "structure_from_the_learned_potentials": {"cell_angstrom": [10.5, 10.5, 33.0], "elements": "O O Si O Si Si Si O O O O Si O O O O O O O Si O Si O Si O Si Si O O Si O Si O O O O O Si O O Si O Si Si O O Si O O O O Si Si O O O Si O Si O O O O O O O O Si O Si Si O Hf O O Hf O Hf O O Hf O Hf O O O O O Hf Hf O O Hf O O O O Hf O O Hf O O O O O O O Hf Hf O O O O Hf O Hf O Hf Hf O O Hf Hf Hf O O Hf O O Hf O Hf O O O O Hf O Hf O O O O O O W O W Sn O O O O O O W Sn O O O O O W O O O O W O O O O Sn O Sn W Sn O O O O Sn O O O", "tags": "011100011011011010010101011011011011110001000101111110110001100010011101221111111222212112211211212112111122122121222221122211212222211122112121111111111111111111111111111111111111111111", "positions_angstrom": [[1.367, 3.552, 9.526], [0.113, 4.673, 11.551], [6.823, 4.951, 10.077], [3.731, 4.104, 14.152], [2.68, 0.043, 7.731], [1.785, 3.06, 8.03], [7.221, 2.867, 6.415], [3.943, 1.522, 13.468], [8.478, 1.129, 11.282], [1.906, 1.447, 7.963], [7.259, 9.416, 11.956], [3.091, 8.508, 12.542], [5.672, 4.278, 9.118], [9.947, 9.868, 12.149], [6.457, 7.605, 13.438], [3.459, 10.0, 9.077], [5.81, 8.579, 18.962], [0.466, 3.497, 7.105], [2.461, 7.602, 9.057], [4.527, 0.2, 14.208], [6.526, 1.433, 6.014], [1.293, 7.1, 14.389], [8.234, 2.994, 7.767], [7.281, 0.099, 10.882], [9.153, 5.465, 7.037], [6.898, 6.249, 12.659], [6.308, 2.62, 11.7], [6.089, 9.77, 7.248], [6.051, 1.163, 10.997], [7.06, 9.127, 13.535], [8.081, 5.749, 9.356], [0.444, 8.906, 11.38], [0.306, 1.983, 11.485], [5.876, 3.805, 6.628], [3.836, 9.371, 13.633], [1.838, 9.354, 12.03], [6.22, 6.006, 11.184], [1.039, 3.391, 11.134], [10.291, 7.312, 8.35], [7.688, 7.738, 7.826], [4.943, 3.433, 7.939], [9.84, 1.167, 13.878], [8.811, 6.591, 8.158], [9.366, 3.856, 6.885], [3.839, 0.305, 6.584], [3.944, 8.219, 11.201], [5.399, 0.698, 6.98], [2.361, 3.321, 12.037], [8.486, 6.172, 12.346], [6.512, 5.059, 13.68], [1.796, 6.369, 15.778], [10.071, 6.018, 12.267], [7.193, 3.708, 14.235], [5.242, 8.067, 9.038], [7.312, 3.638, 10.907], [0.141, 6.18, 13.775], [3.756, 8.474, 9.609], [8.5, 3.417, 5.496], [6.584, 8.789, 8.415], [4.859, 3.328, 11.825], [0.129, 7.33, 11.474], [1.533, 9.385, 7.435], [3.312, 3.668, 7.728], [7.314, 9.8, 9.464], [6.594, 5.94, 18.236], [0.505, 9.265, 9.828], [5.182, 1.82, 8.17], [9.788, 0.983, 12.235], [6.864, 2.476, 13.224], [3.689, 3.068, 12.922], [1.046, 8.33, 8.614], [6.273, 1.846, 18.089], [8.412, 9.549, 25.97], [4.914, 0.484, 27.497], [6.189, 8.552, 21.399], [10.04, 8.234, 23.165], [9.956, 8.994, 17.219], [1.268, 7.924, 17.177], [8.459, 1.542, 23.645], [7.997, 4.173, 23.908], [10.388, 2.139, 23.407], [10.159, 5.417, 25.689], [1.407, 4.298, 25.974], [3.162, 0.161, 25.686], [3.16, 5.408, 25.679], [2.383, 9.469, 17.4], [10.162, 0.166, 25.678], [0.318, 10.382, 19.438], [1.415, 1.404, 20.459], [6.662, 6.884, 27.071], [1.41, 0.483, 27.498], [2.342, 1.457, 18.587], [2.959, 7.431, 23.412], [1.407, 2.925, 27.448], [9.828, 5.222, 20.23], [1.416, 4.019, 23.852], [4.907, 2.926, 27.452], [4.669, 9.646, 20.488], [3.159, 2.882, 25.492], [5.073, 4.08, 23.826], [6.71, 2.403, 23.526], [8.409, 5.737, 27.504], [9.796, 8.818, 21.236], [1.578, 9.187, 23.812], [7.767, 3.521, 19.29], [5.107, 6.842, 23.375], [10.16, 8.14, 25.491], [6.661, 8.138, 25.488], [1.194, 4.926, 21.89], [10.161, 6.887, 27.076], [4.911, 5.735, 27.493], [1.037, 6.813, 22.822], [10.162, 2.89, 25.49], [8.794, 6.712, 22.926], [3.162, 6.882, 27.067], [3.161, 8.134, 25.483], [10.162, 1.633, 27.072], [6.663, 0.165, 25.68], [6.662, 1.631, 27.076], [3.204, 0.01, 23.178], [1.341, 0.882, 15.979], [8.412, 0.483, 27.498], [1.411, 9.548, 25.97], [3.161, 1.631, 27.076], [3.269, 3.086, 23.259], [2.013, 3.066, 21.512], [8.41, 8.178, 27.444], [5.956, 2.685, 20.168], [4.91, 8.176, 27.441], [8.413, 2.925, 27.446], [4.91, 4.294, 25.973], [6.662, 5.413, 25.682], [8.411, 4.3, 25.976], [4.553, 10.472, 18.53], [3.096, 5.448, 22.67], [8.077, 10.082, 19.012], [1.413, 8.177, 27.442], [4.912, 9.548, 25.97], [3.118, 0.458, 21.178], [8.414, 4.911, 22.167], [1.413, 5.736, 27.5], [4.88, 9.445, 23.907], [6.656, 2.886, 25.495], [3.42, 8.629, 21.937], [4.567, 3.471, 21.416], [6.843, 5.789, 21.172], [2.765, 0.736, 16.98], [10.462, 2.59, 19.463], [9.714, 9.005, 19.41], [4.999, 5.347, 22.011], [2.234, 5.352, 20.19], [8.405, 9.08, 14.423], [4.673, 6.312, 20.156], [0.158, 0.918, 21.897], [1.094, 3.506, 14.958], [7.141, 3.21, 21.728], [6.544, 6.975, 19.598], [9.902, 2.755, 15.438], [6.702, 3.307, 15.723], [9.659, 4.127, 17.218], [10.029, 3.733, 22.21], [8.239, 7.57, 19.554], [4.23, 5.142, 16.788], [6.431, 10.472, 18.184], [5.862, 0.755, 20.618], [1.949, 1.47, 23.676], [0.385, 7.65, 19.008], [6.705, 9.916, 16.62], [3.298, 5.381, 18.742], [8.294, 9.185, 23.797], [9.182, 1.233, 16.443], [3.546, 2.548, 16.519], [2.513, 7.204, 13.326], [6.521, 8.308, 23.347], [4.666, 1.515, 23.377], [9.731, 10.076, 15.466], [9.458, 3.93, 18.976], [2.612, 4.366, 15.78], [2.013, 4.47, 17.841], [4.757, 3.898, 18.904], [2.96, 7.023, 18.167], [0.782, 8.513, 15.088], [5.291, 3.427, 16.998], [6.094, 10.332, 14.051], [8.786, 3.901, 14.33], [4.168, 0.235, 15.79]]}, "structure_after_r2SCAN": {"cell_angstrom": [10.5, 10.5, 33.0], "elements": "O O Si O Si Si Si O O O O Si O O O O O O O Si O Si O Si O Si Si O O Si O Si O O O O O Si O O Si O Si Si O O Si O O O O Si Si O O O Si O Si O O O O O O O O Si O Si Si O Hf O O Hf O Hf O O Hf O Hf O O O O O Hf Hf O O Hf O O O O Hf O O Hf O O O O O O O Hf Hf O O O O Hf O Hf O Hf Hf O O Hf Hf Hf O O Hf O O Hf O Hf O O O O Hf O Hf O O O O O O W O W Sn O O O O O O W Sn O O O O O W O O O O W O O O O Sn O Sn W Sn O O O O Sn O O O", "tags": "011100011011011010010101011011011011110001000101111110110001100010011101221111111222212112211211212112111122122121222221122211212222211122112121111111111111111111111111111111111111111111", "positions_angstrom": [[1.367, 3.552, 9.526], [0.121, 4.599, 11.553], [6.836, 4.926, 10.071], [3.76, 4.04, 14.123], [2.68, 0.043, 7.731], [1.785, 3.06, 8.03], [7.221, 2.867, 6.415], [4.0, 1.467, 13.467], [8.501, 1.086, 11.278], [1.906, 1.447, 7.963], [7.304, 9.355, 11.941], [3.115, 8.443, 12.532], [5.672, 4.278, 9.118], [9.955, 9.805, 12.14], [6.486, 7.55, 13.438], [3.459, 10.0, 9.077], [5.902, 8.273, 18.909], [0.466, 3.497, 7.105], [2.461, 7.602, 9.057], [4.592, 0.131, 14.169], [6.526, 1.433, 6.014], [1.367, 6.978, 14.349], [8.234, 2.994, 7.767], [7.298, 0.06, 10.89], [9.153, 5.465, 7.037], [6.926, 6.19, 12.669], [6.346, 2.584, 11.683], [6.089, 9.77, 7.248], [6.068, 1.115, 11.019], [7.116, 9.057, 13.518], [8.081, 5.749, 9.356], [0.448, 8.846, 11.366], [0.339, 1.917, 11.462], [5.876, 3.805, 6.628], [3.868, 9.32, 13.604], [1.832, 9.262, 12.057], [6.232, 5.948, 11.208], [1.059, 3.334, 11.124], [10.291, 7.312, 8.35], [7.688, 7.738, 7.826], [4.943, 3.433, 7.939], [9.878, 1.087, 13.854], [8.811, 6.591, 8.158], [9.366, 3.856, 6.885], [3.839, 0.305, 6.584], [3.963, 8.198, 11.189], [5.399, 0.698, 6.98], [2.392, 3.246, 12.013], [8.512, 6.116, 12.341], [6.567, 5.008, 13.711], [1.858, 6.212, 15.723], [10.094, 5.958, 12.241], [7.243, 3.644, 14.232], [5.242, 8.067, 9.038], [7.338, 3.596, 10.872], [0.19, 6.1, 13.739], [3.756, 8.474, 9.609], [8.5, 3.417, 5.496], [6.584, 8.789, 8.415], [4.898, 3.287, 11.818], [0.145, 7.267, 11.437], [1.533, 9.385, 7.435], [3.312, 3.668, 7.728], [7.314, 9.8, 9.464], [6.674, 5.651, 18.169], [0.505, 9.265, 9.828], [5.182, 1.82, 8.17], [9.819, 0.921, 12.21], [6.915, 2.435, 13.201], [3.722, 3.004, 12.893], [1.046, 8.33, 8.614], [6.304, 1.554, 18.02], [8.485, 9.16, 25.91], [4.987, 0.095, 27.437], [6.269, 8.213, 21.343], [10.097, 7.887, 23.078], [10.009, 8.801, 17.176], [1.32, 7.72, 17.133], [8.537, 1.207, 23.575], [8.058, 3.822, 23.847], [10.468, 1.812, 23.334], [10.232, 5.028, 25.628], [1.48, 3.909, 25.914], [3.235, -0.228, 25.626], [3.233, 5.019, 25.619], [2.439, 9.272, 17.319], [10.235, -0.223, 25.618], [0.401, 10.101, 19.382], [1.51, 1.102, 20.397], [6.735, 6.495, 27.01], [1.483, 0.094, 27.438], [2.474, 1.25, 18.542], [3.026, 7.085, 23.345], [1.48, 2.536, 27.388], [9.908, 4.925, 20.206], [1.486, 3.657, 23.795], [4.98, 2.537, 27.392], [4.74, 9.303, 20.428], [3.232, 2.493, 25.432], [5.138, 3.723, 23.768], [6.79, 2.049, 23.457], [8.482, 5.348, 27.444], [9.859, 8.51, 21.175], [1.653, 8.822, 23.754], [7.858, 3.204, 19.236], [5.18, 6.479, 23.3], [10.233, 7.75, 25.431], [6.734, 7.749, 25.427], [1.249, 4.602, 21.812], [10.234, 6.498, 27.016], [4.984, 5.346, 27.433], [1.075, 6.46, 22.763], [10.235, 2.501, 25.43], [8.776, 6.406, 22.863], [3.235, 6.492, 27.007], [3.234, 7.745, 25.423], [10.235, 1.244, 27.012], [6.736, -0.224, 25.62], [6.735, 1.242, 27.016], [3.278, -0.337, 23.12], [1.403, 0.696, 15.926], [8.485, 0.094, 27.438], [1.484, 9.159, 25.909], [3.234, 1.242, 27.016], [3.34, 2.74, 23.2], [2.085, 2.742, 21.465], [8.483, 7.789, 27.384], [6.03, 2.374, 20.095], [4.983, 7.787, 27.381], [8.486, 2.536, 27.386], [4.983, 3.904, 25.913], [6.735, 5.024, 25.622], [8.484, 3.911, 25.916], [4.602, 10.128, 18.47], [3.155, 5.112, 22.596], [8.122, 9.786, 18.962], [1.486, 7.788, 27.382], [4.985, 9.158, 25.91], [3.182, 0.106, 21.112], [8.459, 4.572, 22.116], [1.486, 5.347, 27.44], [4.95, 9.057, 23.845], [6.729, 2.497, 25.435], [3.488, 8.278, 21.872], [4.633, 3.137, 21.355], [6.895, 5.443, 21.088], [2.83, 0.534, 16.92], [10.563, 2.301, 19.382], [9.764, 8.754, 19.348], [5.052, 5.01, 21.925], [2.302, 5.045, 20.134], [8.466, 8.99, 14.4], [4.728, 6.033, 20.096], [0.227, 0.614, 21.816], [1.139, 3.332, 14.938], [7.202, 2.878, 21.665], [6.64, 6.672, 19.542], [9.927, 2.608, 15.385], [6.765, 3.189, 15.714], [9.736, 3.938, 17.191], [10.088, 3.422, 22.166], [8.32, 7.262, 19.491], [4.292, 4.95, 16.798], [6.466, 10.18, 18.12], [5.931, 0.43, 20.515], [2.023, 1.114, 23.608], [0.415, 7.386, 18.928], [6.754, 9.633, 16.556], [3.375, 5.184, 18.697], [8.358, 8.843, 23.746], [9.246, 1.077, 16.42], [3.598, 2.38, 16.451], [2.591, 7.111, 13.302], [6.607, 7.928, 23.282], [4.736, 1.152, 23.296], [9.819, 9.931, 15.449], [9.548, 3.649, 18.933], [2.655, 4.196, 15.758], [2.071, 4.278, 17.787], [4.838, 3.628, 18.874], [2.996, 6.831, 18.165], [0.856, 8.382, 15.061], [5.342, 3.22, 16.974], [6.158, 10.276, 14.021], [8.836, 3.826, 14.338], [4.268, 0.108, 15.767]]}, "run_times": ["melt and quench of 2 cells with the learned potential PET-MAD, 64 runs (186 atoms): 2,515 to 9,291 s each on 4 vCPUs (AMD EPYC, Intel Xeon).", "r²SCAN relaxation, 127 runs (186 atoms): 167 to 864 s each on 16 vCPUs (AMD EPYC, Intel Xeon).", "HSE06 single point, 4 runs (186 atoms): 613 to 890 s each on 16 vCPUs (AMD EPYC)."]}